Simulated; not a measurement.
{"formula": "KH3Se2O6", "space_group": "Pbcn", "property": "relaxed structure and ground state", "method": {"name": "PBE+D3", "program": "dft", "in_general": "The crystal is relaxed with density functional theory in a plane-wave PAW code, using PBE+D3, with spin. That is PBE, a GGA functional, with the D3(BJ) correction for dispersion forces. DFT starts from a learned potential's guess (PET-MAD or PET-OMat) where that lies near the starting structure, and from the starting structure too where the guess goes far. A few collinear magnetic orders are tried wherever a moment survives, and the relaxation keeps the starting symmetry unless such an order lowers it. All this is at 0 K, for perfectly ordered crystals, without zero-point energy, spin–orbit coupling or a Hubbard U.", "caveats": ["In the real crystal, the H of each of the shortest hydrogen bonds lies in one of two places at random. Here it lies midway between them."]}, "structure": {"cell": {"a": 16.005, "b": 6.272, "c": 6.384}, "sites": [["K", "4c", 0, 0.1873, 0.25], ["H", "4c", 0, 0.621, 0.25], ["H", "8d", 0.1727, 0.0613, 0.5349], ["Se", "8d", 0.1511, 0.3113, 0.7972], ["O", "8d", 0.0646, 0.3907, 0.6496], ["O", "8d", 0.1106, 0.1062, 0.9341], ["O", "8d", 0.2093, 0.1798, 0.5967]], "relaxed_in": "PBE+D3", "starting_structure": "a calculated one from the Materials Project", "before_relaxation": {"space_group": "Pbcn", "cell": {"a": 16.252, "b": 6.403, "c": 6.478}, "sites": [["K", "4c", 0, 0.1886, 0.25], ["H", "4c", 0, 0.6233, 0.25], ["H", "8d", 0.172, 0.0585, 0.531], ["Se", "8d", 0.1502, 0.308, 0.7908], ["O", "8d", 0.0634, 0.3866, 0.6491], ["O", "8d", 0.1112, 0.1091, 0.9328], ["O", "8d", 0.2069, 0.1785, 0.5914]]}}, "values": {"volume_Å3_per_atom": 13.35, "density_g_per_cm3": 3.07, "formation_energy_eV_per_atom": -1.096, "band_gap_eV": 4.54, "least_direct_gap_eV": 4.54, "magnetic_order": "none"}, "notes_on_the_results": {"notes": ["Relaxed KH₃Se₂O₆: space group Pbcn, 48 atoms in the primitive cell, 13.35 Å³ per atom, 3.07 g/cm³", "Neighbours: K has 8 O at 2.73 to 3.03 Å. H1 has 2 O at 1.22 Å (173° apart). H2 has 1 O at 1.03 Å, and faces 1 O at 1.58 Å (O–H···O 175°). Se has 3 O (1 at 1.69, 1 at 1.75 and 1 at 1.79 Å) [SeO₃ trigonal pyramid]. O1 has 1 H at 1.22 Å, 1 Se at 1.75 Å and 2 K at 2.91 and 3.03 Å. O2 has 1 H at 1.58 Å on another atom, 1 Se at 1.69 Å and 2 K at 2.73 and 2.81 Å. O3 has 1 H at 1.03 Å and 1 Se at 1.79 Å. The shortest K–K distance is 3.96 Å.", "The strongest bonds, judged by their lengths, form layers, and the shortest contact between those is Se–O at 2.94 Å.", "Formation energy: −1.096 eV per atom, from bcc K (space group Im-3m), H₂ molecules, trigonal Se (space group P3_121) and O₂ molecules.", "Magnetism: no moments survive from a start with parallel spins.", "Band gap (PBE+D3): 4.54 eV, direct, at Γ."]}, "run_times": {"this_calculation": ["The learned potential PET-MAD, first guess at the structure, which DFT may not use (48 atoms): 16 s on 4 vCPUs (AMD EPYC).", "PBE+D3 single point (48 atoms, 18 k-points, spin-polarised): 2.9 min on 4 vCPUs (Intel Xeon).", "PBE+D3 relaxation, 2 runs (48 atoms): 20 s (60 k-points, 2 steps) and 34 s (18 k-points, 10 steps) on 16 vCPUs (AMD EPYC).", "PBE+D3 single point with band energies (48 atoms, 18 k-points, bands at 36 k-points): 26 s on 16 vCPUs (AMD EPYC).", "PBE+D3 single point with band energies (48 atoms, 18 k-points, bands at 4 k-points): 32 s on 4 vCPUs (Intel Xeon).", "s-dftd3, D3 dispersion energies at several volumes (48 atoms): 2 s on 4 vCPUs (AMD EPYC).", "Together these used 36 vCPU-minutes."]}}